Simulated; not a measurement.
{"formula": "Y2Ga9Al", "space_group": "P4/mmm", "property": "electric field gradients and quadrupole couplings", "method": {"name": "r²SCAN", "program": "dft", "known_error": "In our tests on 74 crystals, 83 quadrupole couplings of various elements lay typically 10% from the measured ones, and within 25% four times in five, though small ones can be far off."}, "caution": "Some of these results are doubtful; see the notes after them.", "structure": {"cell": {"a": 4.249, "c": 12.348}, "sites": [["Y", "2g", 0, 0, 0.3251], ["Ga", "1c", 0.5, 0.5, 0], ["Ga", "2e", 0, 0.5, 0.5], ["Ga", "2h", 0.5, 0.5, 0.3409], ["Ga", "4i", 0, 0.5, 0.1462], ["Al", "1a", 0, 0, 0]], "relaxed_in": "r²SCAN", "starting_structure": "a calculated one from the Alexandria database"}, "values": {"sites": null}, "ground_state": {"method": "r²SCAN", "program": "dft", "energy_above_hull_meV_per_atom": 103, "magnetic_order": "none"}, "notes_on_the_results": {"notes": ["The gradients are for atoms at rest. Vzz is the tensor's principal value of largest size, in 10²¹ V/m², and η its asymmetry. C_Q is the size of eQVzz/h, for ²⁷Al, which has spin 5/2 and Q = +146.6 mb (Stone, IAEA, INDC(NDS)-0833, 2021). A site's number counts its element's sites in the structure's order. None is given as a value, since a gradient at Al didn't settle.", "The gradient at Al didn't settle, since its Vzz of about +0.13 changes by 0.08 on a coarser mesh of k-points.", "Vzz at other sites: Y +1.03, Ga1 −2.26, Ga2 +5.81, Ga3 +7.45, Ga4 +4.28.", "At another element's site that isn't called unsure, a coarser mesh of k-points may change the gradient by up to a quarter, or by 0.04 × 10²¹ V/m² where it is small."]}, "run_times": {"this_property": ["r²SCAN single point with electric field gradients (12 atoms, 864 k-points): 13 s on 16 vCPUs (AMD EPYC).", "r²SCAN single point with electric field gradients (12 atoms, 384 k-points): 17 s on 4 vCPUs (AMD EPYC).", "Together these used 4.6 vCPU-minutes."]}}